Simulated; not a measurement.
{"material": "amorphous SiO₂/largely crystalline HfO₂ with an oxide layer of 75% Ca and 25% Sr", "family": "dipole layers between amorphous silica and largely crystalline hafnia", "design": {"dopant": "Sr", "codopant": "Ca", "share": 75}, "added_cations_1e14_per_cm2": {"Ca": 5.44, "Sr": 1.81}, "method": "Learned potentials made this structure. NEP89 quenched the two films, and PET-MAD relaxed them, and then, with every mass set to 25 u, melted the middle of the stack at 5000 K, held it at 3200 K for 4.5 ps, cooled it to 1400 K in 9 ps and then to 100 K, and relaxed it. r²SCAN at 500 eV (PAW, Γ point, dipole correction) then relaxed it for up to 12 steps, towards 0.12 eV/Å. Atoms tagged 0 stayed where the potentials put them, and those tagged 2 moved as one body. The undoped stacks' and crystalline oxides' values were calculated beforehand in the DFT code, with the same PAW files. A threshold shift is the vacuum step of a blank, which is the same stack with a layer of HfO₂, less this stack's.", "check_against_measurements": "This method missed its check: for six elements, differences between mean shifts were 0.32 V off, where 0.25 was allowed and predicting no change gives 0.44. That supports a large change's direction, and not its size. The other quantities are unchecked. No measured shift was compared for Ca. Measured with Sr alone, in other stacks: the most negative of five caps of unknown dose (Kirsch et al., Applied Physics Letters, 2008), whose shifts were 0.25 to 0.6 V in size (Sivasubramani et al., VLSI Symposium 2007).", "limits": "There is no silicon channel, gate metal or fixed charge, and the layer was put at the interface by hand. The potentials have no explicit long-range electrostatics. PET-MAD's energies favour large dipoles more than r²SCAN's do, so it probably exaggerates differences between layers. The slab's free faces can set its gap. The melt's height is fixed by an assumed volume for each oxide, which the added thickness mostly repeats.", "note": "This is one small glass. Its step scatters from glass to glass by 0.6 to 1.2 V, depending on the layer, so only the mean of many is a prediction. A state's shares are as the DFT code divides it among the atoms, and another division would give other shares.", "zero_of_the_shifts": "The blank only adds HfO₂ to HfO₂, which should shift nothing, yet its vacuum step lies 0.26 ± 0.05 V from that of the stack with no layer, for an unknown cause. So the zero of these shifts is unsure by about that much, and those from the blank were mostly more negative than the measured ones.", "threshold_shift_of_all_cells_V": {"mean": -0.994, "standard_error": 0.088, "cells": 128, "mean_from_the_stack_with_no_layer": -0.729}, "r2SCAN": {"vacuum_step_hafnia_less_silica_eV": 0.487, "slab_gap_eV": 1.818, "highest_filled_state_shares": {"O": 0.95, "Si": 0.0, "Hf": 0.04, "Ca": 0.01, "Sr": 0.0}, "lowest_empty_state_shares": {"O": 0.45, "Si": 0.55, "Hf": 0.0, "Ca": 0.0, "Sr": 0.0}, "threshold_shift_V": -2.309, "largest_force_left_eV_per_angstrom": 0.071, "dopants": {"Ca": {"effective_coordination_number": 4.85, "oxygen_bond_angstrom": 2.329, "share_of_its_oxygens_on_Si": 0.29, "share_of_its_oxygens_on_Hf": 0.71}, "Sr": {"effective_coordination_number": 3.65, "oxygen_bond_angstrom": 2.469, "share_of_its_oxygens_on_Si": 0.62, "share_of_its_oxygens_on_Hf": 0.5}}, "Si_O_Si_bridges": 43, "oxygens_on_one_Si": 9, "O_O_bonds": 0}, "structure_from_the_learned_potentials": {"cell_angstrom": [10.5, 10.5, 29.0], "elements": "O O Si O O O O O O Si Si Si Si O O Si O Si O O O Si Si O O Si O O Si O O O O Si O Si Si O O Si O O O O O O O O Si O O O Si O O O O Si Si Si Si O Si Si O O O O O Si O O Hf O O Hf O Hf Hf O O O Hf Hf O O Hf O Hf O Hf O O O Hf O Hf O O O O O Hf O O O O O O O O O O O O O O O O Hf O O Hf Hf O O O Hf O O Hf Hf O O O Hf O O Hf Hf O Hf Hf Hf O Ca Ca Ca O Ca O O O O O Sr Ca O Sr Ca", "tags": "1100100101001000111011101110101010011110011010010110010101100001001110102121212121212111222222121111122122221112111121111112112222112222122121221111111111111111", "positions_angstrom": [[2.628, 5.34, 13.788], [4.091, 8.41, 9.95], [0.344, 5.976, 6.325], [9.718, 9.804, 5.514], [3.156, 4.82, 9.702], [4.152, 6.838, 8.012], [7.251, 0.693, 5.398], [7.439, 5.272, 11.997], [0.529, 8.757, 7.632], [6.176, 10.308, 11.173], [0.458, 9.596, 9.004], [3.5, 6.407, 6.585], [4.082, 8.416, 11.548], [6.832, 5.11, 6.875], [0.654, 3.058, 8.056], [5.507, 4.121, 6.743], [7.142, 10.176, 9.879], [9.385, 7.864, 11.329], [8.088, 5.312, 9.323], [6.113, 8.684, 8.017], [2.844, 1.803, 9.415], [4.679, 4.437, 9.625], [7.253, 5.964, 10.533], [4.323, 5.068, 6.128], [5.551, 9.005, 11.934], [2.676, 0.301, 12.805], [4.651, 7.024, 14.67], [5.189, 3.599, 8.251], [1.265, 2.078, 9.177], [5.562, 2.706, 5.871], [4.916, 0.561, 10.474], [8.28, 10.356, 7.601], [8.642, 1.28, 14.299], [6.818, 10.139, 8.284], [4.544, 0.043, 5.481], [3.987, 1.859, 10.61], [4.036, 6.069, 13.568], [6.877, 0.584, 12.387], [10.28, 8.992, 10.24], [5.759, 1.071, 6.035], [3.595, 9.379, 7.632], [2.864, 9.443, 11.932], [4.891, 3.177, 10.702], [9.48, 6.137, 7.254], [5.123, 4.788, 13.332], [8.721, 3.647, 7.605], [3.735, 7.748, 5.623], [1.046, 0.747, 12.705], [0.486, 8.895, 5.998], [0.76, 2.582, 10.648], [10.371, 6.638, 11.426], [1.92, 6.02, 6.802], [4.563, 8.34, 8.436], [9.124, 1.783, 11.78], [1.916, 9.595, 5.553], [5.705, 5.67, 10.094], [0.292, 7.362, 5.428], [6.771, 4.613, 13.308], [7.949, 1.67, 12.906], [8.717, 0.44, 6.13], [3.476, 9.358, 6.004], [0.119, 4.393, 5.846], [10.071, 3.192, 6.84], [0.193, 2.057, 12.084], [9.642, 1.796, 6.128], [0.574, 0.648, 8.628], [3.301, 1.679, 12.094], [3.41, 0.195, 14.207], [3.823, 6.944, 12.151], [8.234, 5.179, 7.742], [7.905, 7.452, 10.642], [5.866, 0.78, 7.631], [6.543, 5.958, 22.076], [8.162, 1.286, 18.111], [4.794, 7.071, 21.785], [8.179, 7.891, 17.275], [6.542, 4.584, 23.548], [4.904, 4.594, 19.38], [1.296, 3.294, 23.176], [7.038, 8.66, 18.932], [3.045, 4.585, 23.546], [6.413, 0.525, 19.905], [8.295, 8.544, 23.172], [0.614, 1.722, 14.941], [1.297, 9.799, 21.589], [1.237, 0.215, 17.808], [8.215, 4.981, 19.368], [10.011, 5.877, 19.974], [3.043, 5.958, 22.073], [3.044, 9.834, 23.548], [10.044, 0.711, 22.072], [10.044, 4.587, 23.548], [3.045, 2.144, 23.602], [6.545, 7.394, 23.6], [1.603, 9.686, 19.588], [1.296, 4.548, 21.592], [0.682, 8.937, 16.702], [1.091, 8.07, 18.535], [6.462, 5.824, 20.016], [1.462, 2.766, 18.815], [3.23, 8.365, 19.687], [8.293, 4.549, 21.593], [8.295, 3.294, 23.175], [10.145, 0.452, 19.941], [10.044, 2.146, 23.6], [3.044, 7.393, 23.598], [4.794, 1.822, 21.785], [10.044, 7.397, 23.6], [7.011, 2.978, 13.192], [0.373, 3.096, 13.3], [9.348, 9.406, 17.881], [8.293, 9.798, 21.588], [6.998, 8.401, 15.862], [1.489, 5.495, 17.692], [5.815, 2.326, 16.201], [3.154, 0.388, 19.899], [8.294, 7.073, 21.784], [6.802, 3.683, 18.656], [9.628, 3.538, 19.085], [6.096, 1.831, 18.124], [9.81, 7.671, 15.952], [4.856, 0.164, 17.694], [10.259, 1.834, 18.283], [6.544, 0.708, 22.075], [9.091, 8.81, 12.543], [2.323, 2.35, 15.566], [10.044, 9.837, 23.541], [1.296, 8.544, 23.172], [4.794, 9.796, 21.591], [1.296, 1.825, 21.785], [8.233, 10.184, 19.433], [1.065, 4.629, 19.392], [4.795, 4.546, 21.59], [6.545, 2.144, 23.601], [6.545, 9.835, 23.547], [4.795, 8.542, 23.174], [2.989, 5.562, 19.898], [8.294, 1.825, 21.784], [3.044, 0.708, 22.076], [2.97, 6.984, 18.12], [1.294, 7.074, 21.783], [4.947, 9.394, 19.246], [10.043, 5.959, 22.076], [4.795, 3.293, 23.174], [4.492, 2.722, 18.959], [4.264, 2.471, 14.474], [4.542, 9.044, 15.726], [5.942, 6.108, 16.248], [4.72, 8.002, 17.724], [3.014, 1.651, 17.716], [0.336, 10.289, 15.247], [2.335, 7.878, 16.269], [7.361, 4.993, 14.74], [8.015, 5.954, 17.622], [10.082, 2.577, 16.383], [0.9, 5.692, 15.443], [7.905, 2.985, 15.735], [4.363, 5.415, 17.682], [1.658, 5.206, 11.458], [8.738, 9.397, 14.504]]}, "structure_after_r2SCAN": {"cell_angstrom": [10.5, 10.5, 29.0], "elements": "O O Si O O O O O O Si Si Si Si O O Si O Si O O O Si Si O O Si O O Si O O O O Si O Si Si O O Si O O O O O O O O Si O O O Si O O O O Si Si Si Si O Si Si O O O O O Si O O Hf O O Hf O Hf Hf O O O Hf Hf O O Hf O Hf O Hf O O O Hf O Hf O O O O O Hf O O O O O O O O O O O O O O O O Hf O O Hf Hf O O O Hf O O Hf Hf O O O Hf O O Hf Hf O Hf Hf Hf O Ca Ca Ca O Ca O O O O O Sr Ca O Sr Ca", "tags": "1100100101001000111011101110101010011110011010010110010101100001001110102121212121212111222222121111122122221112111121111112112222112222122121221111111111111111", "positions_angstrom": [[2.421, 5.562, 13.834], [4.085, 8.468, 9.948], [0.344, 5.976, 6.325], [9.718, 9.804, 5.514], [3.113, 4.863, 9.664], [4.152, 6.838, 8.012], [7.251, 0.693, 5.398], [7.286, 5.491, 11.999], [0.529, 8.757, 7.632], [6.153, 10.411, 11.185], [0.458, 9.596, 9.004], [3.5, 6.407, 6.585], [4.051, 8.557, 11.554], [6.832, 5.11, 6.875], [0.654, 3.058, 8.056], [5.507, 4.121, 6.743], [7.094, 10.242, 9.877], [9.335, 7.89, 11.314], [8.062, 5.32, 9.322], [6.113, 8.684, 8.017], [2.832, 1.839, 9.39], [4.642, 4.494, 9.594], [7.201, 6.051, 10.481], [4.323, 5.068, 6.128], [5.538, 9.102, 11.934], [2.471, 0.484, 12.736], [4.405, 7.167, 14.834], [5.189, 3.599, 8.251], [1.254, 2.092, 9.173], [5.562, 2.706, 5.871], [4.887, 0.681, 10.534], [8.28, 10.356, 7.601], [8.45, 1.702, 14.238], [6.818, 10.139, 8.284], [4.544, 0.043, 5.481], [3.934, 1.966, 10.62], [3.848, 6.273, 13.648], [6.887, 0.676, 12.392], [10.266, 8.98, 10.221], [5.759, 1.071, 6.035], [3.595, 9.379, 7.632], [2.877, 9.62, 11.932], [4.85, 3.274, 10.697], [9.48, 6.137, 7.254], [4.928, 5.014, 13.338], [8.721, 3.647, 7.605], [3.735, 7.748, 5.623], [0.864, 0.718, 12.38], [0.486, 8.895, 5.998], [0.679, 2.659, 10.574], [10.292, 6.642, 11.44], [1.92, 6.02, 6.802], [4.563, 8.34, 8.436], [8.978, 2.027, 11.699], [1.916, 9.595, 5.553], [5.666, 5.745, 9.997], [0.292, 7.362, 5.428], [6.571, 4.799, 13.275], [7.787, 1.965, 12.808], [8.717, 0.44, 6.13], [3.476, 9.358, 6.004], [0.119, 4.393, 5.846], [10.071, 3.192, 6.84], [0.077, 2.104, 11.988], [9.642, 1.796, 6.128], [0.574, 0.648, 8.628], [3.138, 1.855, 12.04], [3.048, 0.528, 14.207], [3.735, 7.131, 12.215], [8.234, 5.179, 7.742], [7.89, 7.526, 10.525], [5.866, 0.78, 7.631], [5.893, 6.856, 22.138], [7.547, 2.128, 18.096], [4.144, 7.97, 21.847], [7.354, 8.797, 17.226], [5.891, 5.483, 23.61], [4.264, 5.503, 19.491], [0.645, 4.193, 23.238], [6.313, 9.579, 18.935], [2.395, 5.484, 23.609], [5.813, 1.457, 19.97], [7.644, 9.443, 23.234], [0.256, 2.202, 15.044], [0.646, 10.698, 21.651], [0.561, 0.987, 17.85], [7.583, 5.916, 19.39], [9.365, 6.76, 20.024], [2.392, 6.856, 22.135], [2.393, 10.733, 23.61], [9.394, 1.61, 22.134], [9.394, 5.486, 23.611], [2.394, 3.043, 23.664], [5.894, 8.292, 23.663], [0.958, 10.498, 19.662], [0.645, 5.447, 21.654], [0.006, 9.621, 16.8], [0.49, 8.852, 18.626], [5.836, 6.722, 20.087], [0.812, 3.59, 18.998], [2.594, 9.225, 19.806], [7.642, 5.448, 21.655], [7.644, 4.192, 23.237], [9.482, 1.317, 19.986], [9.394, 3.044, 23.662], [2.393, 8.292, 23.66], [4.144, 2.721, 21.847], [9.394, 8.295, 23.662], [6.727, 3.174, 12.984], [0.367, 3.145, 13.177], [8.669, 10.146, 17.957], [7.642, 10.697, 21.65], [6.421, 9.458, 15.692], [0.912, 6.259, 17.722], [5.315, 3.32, 16.265], [2.491, 1.241, 19.94], [7.643, 7.972, 21.846], [6.14, 4.649, 18.638], [8.973, 4.473, 18.95], [5.48, 2.745, 18.23], [9.105, 8.424, 16.024], [4.266, 1.159, 17.792], [9.66, 2.686, 18.374], [5.893, 1.607, 22.137], [9.015, 8.808, 12.54], [1.959, 2.803, 15.68], [9.393, 10.736, 23.603], [0.645, 9.443, 23.234], [4.143, 10.694, 21.653], [0.645, 2.724, 21.847], [7.584, 11.024, 19.475], [0.408, 5.497, 19.439], [4.145, 5.445, 21.652], [5.894, 3.042, 23.663], [5.894, 10.734, 23.609], [4.144, 9.44, 23.236], [2.342, 6.439, 19.951], [7.643, 2.723, 21.846], [2.393, 1.607, 22.138], [2.373, 7.83, 18.211], [0.643, 7.972, 21.845], [4.26, 10.334, 19.308], [9.393, 6.858, 22.138], [4.145, 4.192, 23.236], [3.876, 3.632, 19.053], [3.8, 2.875, 14.562], [4.06, 9.357, 15.61], [5.584, 5.824, 16.398], [3.973, 9.021, 17.776], [2.382, 2.459, 17.911], [-0.02, 10.782, 15.167], [1.663, 8.518, 16.292], [7.196, 5.114, 14.702], [7.277, 6.865, 17.642], [9.666, 3.143, 16.386], [0.572, 6.49, 15.417], [7.51, 3.111, 15.762], [3.828, 6.351, 17.779], [1.581, 5.192, 11.49], [8.31, 9.774, 14.299]]}, "run_times": ["melt and quench of 2 cells with the learned potential PET-MAD, 64 runs (160 atoms): 1,913 to 5,039 s each on 4 vCPUs (AMD EPYC, Intel Xeon).", "r²SCAN relaxation, 128 runs (160 atoms): 140 to 830 s each on 16 vCPUs (AMD EPYC, Intel Xeon).", "HSE06 single point, 4 runs (160 atoms): 437 to 638 s each on 16 vCPUs (AMD EPYC)."]}